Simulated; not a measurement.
{"material": "amorphous SiO₂/largely crystalline HfO₂ with an oxide layer of 50% Hg and 50% Zr", "family": "dipole layers between amorphous silica and largely crystalline hafnia", "design": {"dopant": "Zr", "codopant": "Hg", "share": 50}, "added_cations_1e14_per_cm2": {"Hg": 3.63, "Zr": 3.63}, "method": "Learned potentials made this structure. NEP89 quenched the two films, and PET-MAD relaxed them, and then, with every mass set to 25 u, melted the middle of the stack at 5000 K, held it at 3200 K for 4.5 ps, cooled it to 1400 K in 9 ps and then to 100 K, and relaxed it. r²SCAN at 500 eV (PAW, Γ point, dipole correction) then relaxed it for up to 12 steps, towards 0.12 eV/Å. Atoms tagged 0 stayed where the potentials put them, and those tagged 2 moved as one body. The undoped stacks' and crystalline oxides' values were calculated beforehand in the DFT code, with the same PAW files. A threshold shift is the vacuum step of a blank, which is the same stack with a layer of HfO₂, less this stack's.", "check_against_measurements": "This method missed its check: for six elements, differences between mean shifts were 0.32 V off, where 0.25 was allowed and predicting no change gives 0.44. That supports a large change's direction, and not its size. The other quantities are unchecked. No measured shift was compared for Hg. No measured shift was compared for Zr.", "limits": "There is no silicon channel, gate metal or fixed charge, and the layer was put at the interface by hand. The potentials have no explicit long-range electrostatics. PET-MAD's energies favour large dipoles more than r²SCAN's do, so it probably exaggerates differences between layers. The slab's free faces can set its gap. The melt's height is fixed by an assumed volume for each oxide, which the added thickness mostly repeats.", "note": "This is one small glass. Its step scatters from glass to glass by 0.6 to 1.2 V, depending on the layer, so only the mean of many is a prediction. A state's shares are as the DFT code divides it among the atoms, and another division would give other shares.", "zero_of_the_shifts": "The blank only adds HfO₂ to HfO₂, which should shift nothing, yet its vacuum step lies 0.26 ± 0.05 V from that of the stack with no layer, for an unknown cause. So the zero of these shifts is unsure by about that much, and those from the blank were mostly more negative than the measured ones.", "r2SCAN": {"vacuum_step_hafnia_less_silica_eV": -1.52, "slab_gap_eV": 3.978, "highest_filled_state_shares": {"Si": 0.04, "O": 0.89, "Hf": 0.0, "Hg": 0.07, "Zr": 0.0}, "lowest_empty_state_shares": {"Si": 0.02, "O": 0.5, "Hf": 0.08, "Hg": 0.25, "Zr": 0.14}, "threshold_shift_V": -0.502, "largest_force_left_eV_per_angstrom": 1.803, "dopants": {"Hg": {"effective_coordination_number": 1.55, "oxygen_bond_angstrom": 2.056, "share_of_its_oxygens_on_Si": 0.83, "share_of_its_oxygens_on_Hf": 0.17}, "Zr": {"effective_coordination_number": 5.5, "oxygen_bond_angstrom": 2.075, "share_of_its_oxygens_on_Si": 0.29, "share_of_its_oxygens_on_Hf": 0.81}}, "Si_O_Si_bridges": 40, "oxygens_on_one_Si": 16, "O_O_bonds": 1}, "structure_from_the_learned_potentials": {"cell_angstrom": [10.5, 10.5, 29.0], "elements": "Si O Si O Si O Si Si O O O Si O Si O O O Si O O O O Si O Si O O O O Si O O O O O O Si Si Si Si Si O O O O O Si O O O O O O O O O Si O O O Si Si O O O Si O Si O O Si Si O O Hf Hf O O Hf O Hf O O O O Hf Hf O Hf O Hf O O Hf O O O O O Hf O Hf O O O O Hf O O O O Hf O O Hf O O Hf Hf O O Hf O Hf Hf O Hf O O O Hf O O O Hf O O O O O O Hf Hf O Hg Hg O O Zr O Hg O O O Zr O Zr O Zr O O O O Hg", "tags": "01010000111111011111110110011001001011101000011110000010000101001101001012122112212112211222111221112121111122121111221112221212122122122212122211111111111111111111", "positions_angstrom": [[3.743, 9.258, 7.179], [4.085, 4.106, 10.612], [0.996, 9.025, 6.337], [3.541, 10.114, 12.422], [5.669, 6.847, 7.345], [3.729, 0.395, 7.392], [1.188, 6.043, 6.018], [9.689, 3.949, 5.787], [7.825, 9.701, 12.77], [1.269, 8.04, 13.133], [7.116, 2.518, 17.886], [8.706, 1.269, 9.224], [1.931, 10.272, 10.166], [9.71, 4.834, 12.358], [6.398, 7.084, 8.77], [10.064, 5.485, 16.251], [1.959, 6.103, 14.61], [6.586, 3.238, 16.49], [0.274, 4.525, 9.756], [1.762, 1.506, 12.15], [9.65, 5.06, 13.917], [10.333, 6.221, 11.74], [3.985, 4.706, 6.139], [9.728, 1.023, 12.539], [2.779, 0.536, 11.348], [5.349, 4.508, 5.214], [6.988, 3.467, 7.047], [0.26, 3.576, 12.134], [1.389, 7.75, 10.355], [10.188, 5.199, 8.452], [9.614, 4.097, 7.414], [3.017, 3.757, 14.665], [8.946, 6.193, 8.737], [3.477, 3.138, 6.378], [8.23, 4.313, 11.868], [4.702, 2.614, 8.46], [7.556, 3.579, 10.585], [9.05, 10.195, 11.847], [4.744, 2.711, 10.103], [4.295, 1.884, 7.075], [0.43, 2.102, 12.854], [2.595, 9.152, 6.03], [4.532, 5.652, 7.39], [8.241, 4.316, 5.081], [0.747, 9.041, 7.948], [8.755, 2.682, 9.988], [0.492, 7.698, 11.756], [8.677, 0.102, 10.315], [10.006, 8.942, 11.612], [8.18, 1.117, 6.043], [0.695, 7.567, 5.671], [9.844, 1.242, 8.052], [0.072, 10.287, 5.849], [0.232, 5.026, 5.2], [3.9, 1.435, 10.608], [2.716, 5.594, 5.614], [6.854, 4.629, 5.896], [5.634, 1.477, 6.263], [7.288, 1.22, 8.454], [6.229, 2.66, 10.8], [9.772, 1.103, 6.401], [7.58, 9.17, 14.332], [5.046, 8.304, 6.842], [3.22, 8.6, 8.572], [7.626, 6.97, 11.055], [7.551, 6.309, 9.602], [6.85, 6.189, 6.406], [1.767, 8.915, 9.274], [0.929, 5.877, 7.629], [10.278, 2.436, 5.603], [1.734, 7.688, 14.673], [7.044, 1.832, 6.958], [9.546, 1.266, 20.274], [3.063, 3.014, 21.906], [5.632, 1.167, 18.646], [1.814, 6.506, 23.492], [5.918, 4.76, 23.916], [5.329, 2.253, 16.147], [2.906, 9.938, 19.732], [0.668, 4.757, 23.919], [1.815, 3.008, 23.492], [4.305, 10.088, 18.141], [8.312, 3.007, 21.907], [7.062, 1.361, 20.042], [7.753, 3.306, 15.378], [9.726, 8.256, 22.388], [7.064, 3.008, 23.493], [8.456, 5.112, 18.111], [2.966, 2.941, 19.754], [0.67, 8.257, 23.913], [4.477, 8.26, 22.388], [5.592, 10.01, 22.103], [3.985, 6.573, 18.329], [5.444, 5.089, 18.77], [3.155, 0.888, 15.328], [0.67, 1.258, 23.915], [8.312, 6.511, 21.906], [1.74, 1.19, 20.239], [1.724, 8.314, 19.938], [5.354, 8.276, 18.311], [3.111, 4.762, 23.864], [8.348, 6.424, 19.695], [0.34, 6.505, 22.103], [6.452, 6.909, 19.398], [4.301, 8.403, 20.237], [9.61, 10.147, 18.248], [8.328, 10.114, 19.788], [9.198, 8.261, 20.269], [0.342, 3.008, 22.102], [3.061, 10.008, 21.905], [9.852, 2.801, 18.26], [9.727, 4.756, 22.389], [1.605, 9.984, 18.077], [2.29, 2.028, 18.0], [0.832, 4.494, 14.953], [1.533, 3.939, 16.746], [8.362, 1.262, 23.864], [1.813, 10.007, 23.49], [0.313, 8.416, 17.798], [6.733, 9.812, 18.618], [6.283, 7.437, 16.806], [9.727, 1.259, 22.389], [5.919, 1.258, 23.918], [7.063, 6.509, 23.491], [8.27, 3.086, 19.652], [3.112, 8.258, 23.863], [2.559, 6.466, 19.767], [3.111, 1.26, 23.858], [1.729, 4.514, 19.546], [8.358, 4.76, 23.861], [4.477, 4.76, 22.389], [9.549, 4.762, 20.281], [8.362, 8.259, 23.864], [8.311, 10.01, 21.907], [3.272, 2.592, 16.267], [5.591, 3.009, 22.104], [3.062, 6.509, 21.906], [5.92, 8.261, 23.915], [4.114, 4.812, 20.31], [0.338, 10.007, 22.103], [0.479, 2.455, 14.42], [4.479, 1.258, 22.387], [7.065, 10.009, 23.494], [5.591, 6.51, 22.101], [2.183, 4.368, 10.173], [4.34, 5.156, 13.809], [3.185, 8.382, 14.898], [4.335, 1.233, 20.221], [0.503, 1.148, 18.651], [8.872, 7.562, 17.782], [6.223, 6.32, 12.471], [4.51, 3.173, 18.379], [0.911, 6.589, 18.446], [8.676, 9.95, 15.26], [0.127, 4.714, 18.026], [7.864, 7.584, 14.595], [7.996, 6.453, 16.361], [7.032, 4.759, 9.634], [4.088, 9.996, 14.337], [6.859, 4.476, 20.022], [6.154, 4.785, 16.787], [0.771, 8.184, 15.891], [6.029, 9.632, 14.599], [8.424, 1.414, 15.231]]}, "structure_after_r2SCAN": {"cell_angstrom": [10.5, 10.5, 29.0], "elements": "Si O Si O Si O Si Si O O O Si O Si O O O Si O O O O Si O Si O O O O Si O O O O O O Si Si Si Si Si O O O O O Si O O O O O O O O O Si O O O Si Si O O O Si O Si O O Si Si O O Hf Hf O O Hf O Hf O O O O Hf Hf O Hf O Hf O O Hf O O O O O Hf O Hf O O O O Hf O O O O Hf O O Hf O O Hf Hf O O Hf O Hf Hf O Hf O O O Hf O O O Hf O O O O O O Hf Hf O Hg Hg O O Zr O Hg O O O Zr O Zr O Zr O O O O Hg", "tags": "01010000111111011111110110011001001011101000011110000010000101001101001012122112212112211222111221112121111122121111221112221212122122122212122211111111111111111111", "positions_angstrom": [[3.743, 9.258, 7.179], [4.047, 3.971, 10.624], [0.996, 9.025, 6.337], [3.5, 10.024, 12.384], [5.669, 6.847, 7.345], [3.729, 0.395, 7.392], [1.188, 6.043, 6.018], [9.689, 3.949, 5.787], [7.833, 9.646, 12.626], [1.596, 7.713, 12.854], [7.552, 2.06, 17.451], [8.71, 1.203, 9.209], [1.899, 10.131, 10.2], [9.659, 4.807, 12.519], [6.398, 7.084, 8.77], [10.149, 4.937, 16.432], [1.86, 5.709, 14.396], [7.177, 2.896, 16.025], [0.267, 4.469, 9.749], [1.789, 1.556, 11.918], [9.579, 5.063, 14.121], [10.294, 6.114, 11.806], [3.985, 4.706, 6.139], [9.75, 0.931, 12.424], [2.803, 0.453, 11.27], [5.349, 4.508, 5.214], [6.988, 3.467, 7.047], [0.278, 3.559, 12.47], [1.284, 7.598, 10.2], [10.188, 5.199, 8.452], [9.614, 4.097, 7.414], [3.065, 3.357, 14.291], [8.946, 6.193, 8.737], [3.477, 3.138, 6.378], [8.257, 4.223, 11.95], [4.702, 2.614, 8.46], [7.58, 3.504, 10.635], [9.103, 10.076, 11.739], [4.77, 2.616, 10.092], [4.295, 1.884, 7.075], [0.48, 1.923, 12.767], [2.595, 9.152, 6.03], [4.532, 5.652, 7.39], [8.241, 4.316, 5.081], [0.747, 9.041, 7.948], [8.765, 2.551, 10.091], [0.543, 7.536, 11.672], [8.808, -0.066, 10.185], [10.127, 8.843, 11.78], [8.18, 1.117, 6.043], [0.695, 7.567, 5.671], [9.844, 1.242, 8.052], [0.072, 10.287, 5.849], [0.232, 5.026, 5.2], [3.964, 1.293, 10.528], [2.716, 5.594, 5.614], [6.854, 4.629, 5.896], [5.634, 1.477, 6.263], [7.288, 1.22, 8.454], [6.23, 2.615, 10.833], [9.772, 1.103, 6.401], [7.64, 8.819, 14.03], [5.046, 8.304, 6.842], [3.22, 8.6, 8.572], [7.635, 6.937, 11.033], [7.551, 6.278, 9.588], [6.85, 6.189, 6.406], [1.748, 8.831, 9.237], [0.929, 5.877, 7.629], [10.278, 2.436, 5.603], [1.892, 7.322, 14.397], [7.044, 1.832, 6.958], [10.22, 0.757, 19.989], [3.768, 2.555, 21.599], [6.273, 0.645, 18.35], [2.52, 6.047, 23.186], [6.623, 4.301, 23.61], [5.739, 2.351, 15.442], [3.478, 9.411, 19.511], [1.373, 4.298, 23.612], [2.52, 2.549, 23.186], [4.869, 9.659, 17.862], [9.018, 2.548, 21.6], [7.728, 0.898, 19.7], [8.44, 2.707, 15.05], [10.432, 7.797, 22.082], [7.77, 2.55, 23.186], [9.381, 4.681, 17.616], [3.656, 2.468, 19.461], [1.376, 7.798, 23.606], [5.182, 7.801, 22.081], [6.297, 9.551, 21.796], [4.603, 6.122, 17.959], [5.985, 4.673, 18.328], [3.556, 0.62, 15.229], [1.375, 0.8, 23.609], [9.017, 6.052, 21.599], [2.402, 0.73, 19.946], [2.359, 7.878, 19.971], [5.917, 7.848, 17.954], [3.816, 4.303, 23.558], [8.962, 6.038, 19.348], [1.046, 6.046, 21.796], [7.066, 6.453, 18.99], [4.922, 7.845, 19.885], [10.115, 9.781, 17.867], [8.952, 9.638, 19.48], [9.911, 7.812, 19.899], [1.048, 2.55, 21.795], [3.766, 9.549, 21.598], [10.499, 2.36, 18.035], [10.433, 4.297, 22.083], [2.123, 9.388, 17.906], [2.81, 1.742, 17.737], [1.017, 3.972, 14.809], [2.069, 3.773, 16.461], [9.067, 0.803, 23.557], [2.519, 9.548, 23.183], [0.635, 7.959, 17.509], [7.3, 9.33, 18.395], [6.743, 7.12, 16.368], [10.433, 0.8, 22.082], [6.624, 0.799, 23.611], [7.768, 6.05, 23.185], [8.954, 2.487, 19.364], [3.817, 7.8, 23.556], [3.267, 6.209, 19.544], [3.816, 0.801, 23.551], [2.472, 4.15, 19.447], [9.064, 4.301, 23.554], [5.182, 4.301, 22.082], [10.191, 4.324, 19.948], [9.068, 7.8, 23.558], [9.016, 9.551, 21.6], [3.742, 2.388, 15.948], [6.296, 2.55, 21.797], [3.767, 6.05, 21.599], [6.625, 7.802, 23.608], [4.949, 4.313, 19.999], [1.044, 9.548, 21.796], [0.737, 1.993, 14.358], [5.184, 0.8, 22.08], [7.77, 9.55, 23.187], [6.296, 6.052, 21.794], [2.172, 4.23, 10.1], [4.342, 4.782, 13.414], [3.336, 7.951, 14.775], [5.005, 0.855, 19.899], [1.151, 0.655, 18.345], [9.272, 7.118, 17.501], [6.139, 6.174, 12.304], [5.021, 2.836, 17.899], [1.567, 6.256, 18.2], [8.786, 9.266, 15.088], [0.971, 4.255, 18.085], [7.897, 7.227, 14.016], [8.369, 6.209, 15.767], [7.122, 4.69, 9.658], [4.201, 9.609, 14.19], [7.776, 4.128, 19.257], [7.02, 4.512, 16.391], [0.828, 7.759, 15.552], [6.13, 9.253, 14.431], [8.934, 0.75, 15.247]]}, "run_times": ["melt and quench of 2 cells with the learned potential PET-MAD, 64 runs (164 atoms): 2,432 to 6,068 s each on 4 vCPUs (AMD EPYC, Intel Xeon).", "r²SCAN relaxation, 117 runs (164 atoms): 139 to 2,108 s each on 16 vCPUs (AMD EPYC, Intel Xeon).", "HSE06 single point, 2 runs (164 atoms): 415 to 482 s each on 16 vCPUs (AMD EPYC)."]}